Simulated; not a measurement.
{"formula": "K2PtI6", "space_group": "P4/mnc", "property": "Bader charges", "method": {"name": "r²SCAN+rVV10, with Bader's analysis of the density", "program": "our DFT code", "known_error": "In our tests on over 100 crystals, our DFT code's and VASP's mean charges of an element differed by 0.01 e in the median, and by about 0.3 e at most, in perchlorates, where our DFT code's match a calculation with all the electrons."}, "notes": ["A Bader charge is not an oxidation state: in a salt it's usually smaller, and in an alloy it also counts how the atoms share the space.", "Our own script averages the atoms' charges, and gives any maximum of the density on a bond between two like atoms of a non-metal or metalloid to those atoms.", "The values leave out spin–orbit coupling.", "The remaining notes are on the crystal's structure and ground state.", "With spin–orbit coupling a gap in r²SCAN+rVV10 is usually too narrow, so it needn't be nearer the real one than the gap without."], "caution": "The crystal's structure or ground state is in some doubt; see the notes after the results.", "values": {"mean_charges_e": {"K": 0.85, "Pt": 0.13, "I": -0.31}, "mean_basin_volumes_Å3": {"K": 23.2, "Pt": 18.6, "I": 44.6}}, "structure": {"cell": {"a": 7.511, "c": 11.8}, "sites": [["K", "4d", 0, 0.5, 0.25], ["Pt", "2a", 0, 0, 0], ["I", "4e", 0, 0, 0.228], ["I", "8h", 0.196, 0.3007, 0]], "relaxed_in": "r²SCAN+rVV10", "starting_structure": "a measured one from the Crystallography Open Database"}, "ground_state": {"method": "r²SCAN+rVV10", "program": "our DFT code", "energy_above_hull_meV_per_atom": 0, "magnetic_order": "none"}, "notes_on_the_results": {"notes": ["The remaining notes are on the crystal's structure and ground state.", "Learned potentials relaxed some other structures of this formula and put them higher, and DFT didn't calculate them, so one may still be lower.", "The ground state's band edges weren't searched for again with spin–orbit coupling, so its gap with that may be too wide.", "In our tests on compounds of Rh, Ir, Pd, Pt or Au with oxygen or a halogen, so narrow a gap in r²SCAN+rVV10 was typically 45 to 65% narrower than HSE06's, which may itself be too wide."]}, "run_times": {"this_property": ["Our DFT code, r²SCAN+rVV10 single point with Bader charges (18 atoms, 64 k-points): 71 s on 4 vCPUs (AMD EPYC)."]}}